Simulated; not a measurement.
{"material": "amorphous SiO₂/largely crystalline HfO₂ with an oxide layer of 75% P and 25% Li", "family": "dipole layers between amorphous silica and largely crystalline hafnia", "design": {"dopant": "Li", "codopant": "P", "share": 75}, "added_cations_1e14_per_cm2": {"Li": 1.81, "P": 5.44}, "method": "Learned potentials made this structure. NEP89 quenched the two films, and PET-MAD relaxed them, and then, with every mass set to 25 u, melted the middle of the stack at 5000 K, held it at 3200 K for 4.5 ps, cooled it to 1400 K in 9 ps and then to 100 K, and relaxed it. r²SCAN at 500 eV (PAW, Γ point, dipole correction) then relaxed it for up to 12 steps, towards 0.12 eV/Å. Atoms tagged 0 stayed where the potentials put them, and those tagged 2 moved as one body. The undoped stacks' and crystalline oxides' values were calculated beforehand in the DFT code, with the same PAW files. A threshold shift is the vacuum step of a blank, which is the same stack with a layer of HfO₂, less this stack's. In trials with P alone, no chain of bonds joined the silica to the hafnia in 3 of 16 cells. The shift of such a cell is that of two separate faces with the oxide between them, and not of a bonded gate stack.", "check_against_measurements": "This method missed its check: for six elements, differences between mean shifts were 0.32 V off, where 0.25 was allowed and predicting no change gives 0.44. That supports a large change's direction, and not its size. The other quantities are unchecked. No measured shift was compared for Li. No measured shift was compared for P.", "limits": "There is no silicon channel, gate metal or fixed charge, and the layer was put at the interface by hand. The potentials have no explicit long-range electrostatics. PET-MAD's energies favour large dipoles more than r²SCAN's do, so it probably exaggerates differences between layers. The slab's free faces can set its gap. The melt's height is fixed by an assumed volume for each oxide, which the added thickness mostly repeats.", "note": "This is one small glass. Its step scatters from glass to glass by 0.6 to 1.2 V, depending on the layer, so only the mean of many is a prediction. A state's shares are as the DFT code divides it among the atoms, and another division would give other shares.", "zero_of_the_shifts": "The blank only adds HfO₂ to HfO₂, which should shift nothing, yet its vacuum step lies 0.26 ± 0.05 V from that of the stack with no layer, for an unknown cause. So the zero of these shifts is unsure by about that much, and those from the blank were mostly more negative than the measured ones.", "threshold_shift_of_all_cells_V": {"mean": -0.681, "standard_error": 0.123, "cells": 127, "mean_from_the_stack_with_no_layer": -0.417}, "r2SCAN": {"vacuum_step_hafnia_less_silica_eV": -1.407, "slab_gap_eV": 3.082, "highest_filled_state_shares": {"Si": 0.0, "O": 0.95, "Hf": 0.01, "Li": 0.0, "P": 0.04}, "lowest_empty_state_shares": {"Si": 0.0, "O": 0.37, "Hf": 0.62, "Li": 0.0, "P": 0.0}, "threshold_shift_V": 0.247, "largest_force_left_eV_per_angstrom": 0.058, "dopants": {"Li": {"effective_coordination_number": 2.52, "oxygen_bond_angstrom": 1.954, "share_of_its_oxygens_on_Si": 0.0, "share_of_its_oxygens_on_Hf": 0.25}, "P": {"effective_coordination_number": 3.91, "oxygen_bond_angstrom": 1.536, "share_of_its_oxygens_on_Si": 0.12, "share_of_its_oxygens_on_Hf": 0.71}}, "Si_O_Si_bridges": 46, "oxygens_on_one_Si": 4, "O_O_bonds": 0}, "structure_from_the_learned_potentials": {"cell_angstrom": [10.5, 10.5, 30.0], "elements": "Si Si O O Si O Si O Si Si O O O O O O Si O O Si O O Si O O O O O Si O O O O Si O O Si Si O O Si O Si Si O O Si Si O O O O O O Si O O O O O O O Si O O Si O Si Si O O Si O O O O O O Hf O Hf O O O Hf O O O O O O O Hf O O Hf O O O Hf O Hf Hf Hf Hf O Hf O Hf Hf O Hf O O O O O Hf O O Hf Hf O O Hf Hf O O O O O O O O O Hf Hf O O O Hf O Hf Hf O Li O P O P O O O P P O O O O O P O Li O P O O O", "tags": "010100001110000111011110010011111110011000011100010101100011100111101110222111122111211111221222111121221221211221212112212121111211122211211112111111111111111111111111", "positions_angstrom": [[4.026, 0.804, 6.16], [9.018, 4.262, 10.788], [7.85, 9.579, 5.314], [7.71, 6.775, 9.8], [6.425, 9.243, 6.072], [7.815, 1.216, 8.528], [9.622, 6.257, 5.989], [5.628, 2.714, 8.807], [4.849, 7.715, 11.077], [2.874, 2.369, 10.767], [1.447, 5.307, 11.704], [0.784, 2.546, 5.469], [5.471, 4.987, 5.52], [0.204, 5.222, 5.289], [9.85, 6.064, 7.608], [5.303, 7.724, 9.489], [7.024, 2.234, 9.539], [1.872, 9.78, 9.401], [6.724, 6.075, 7.581], [6.309, 6.502, 9.061], [10.102, 4.803, 9.74], [3.65, 3.687, 10.263], [0.882, 3.947, 12.34], [9.876, 7.841, 5.642], [8.093, 5.905, 5.48], [4.61, 9.195, 11.71], [2.8, 4.302, 5.408], [1.184, 4.244, 7.482], [7.667, 6.775, 11.425], [6.776, 1.657, 11.042], [1.741, 6.056, 9.165], [2.059, 1.88, 9.445], [9.699, 8.734, 16.398], [4.712, 4.018, 9.1], [5.6, 5.199, 9.712], [3.598, 0.368, 7.693], [8.024, 10.09, 8.437], [1.958, 6.473, 10.726], [6.118, 7.046, 11.883], [4.524, 2.376, 6.004], [1.084, 0.961, 5.772], [5.212, 10.276, 5.687], [9.383, 9.387, 5.884], [8.744, 9.45, 11.353], [9.961, 3.401, 11.781], [3.845, 1.144, 11.183], [1.238, 4.073, 5.87], [2.177, 0.593, 8.482], [4.113, 4.438, 7.661], [3.58, 0.477, 13.679], [6.049, 7.687, 5.673], [3.474, 6.863, 11.135], [2.629, 0.649, 5.291], [7.984, 9.519, 9.928], [7.232, 1.264, 12.546], [6.734, 9.429, 7.674], [9.28, 9.691, 7.489], [1.032, 0.646, 7.36], [7.974, 3.499, 9.835], [1.927, 2.754, 12.019], [1.0, 7.758, 10.911], [10.432, 10.447, 5.191], [4.257, 4.004, 6.103], [8.053, 10.391, 12.443], [8.282, 5.324, 11.786], [1.172, 9.347, 10.799], [10.221, 9.993, 11.028], [0.467, 5.274, 8.502], [3.576, 10.36, 12.153], [8.649, 7.948, 11.943], [2.07, 9.861, 12.019], [6.55, 6.152, 5.987], [5.554, 9.734, 23.998], [8.02, 8.315, 22.655], [3.004, 9.858, 24.111], [8.875, 0.001, 20.487], [10.297, 3.087, 15.856], [0.27, 1.217, 22.066], [2.552, 10.199, 18.572], [0.027, 9.885, 24.154], [9.856, 1.311, 23.801], [7.215, 5.939, 20.496], [9.487, 6.424, 21.556], [6.479, 10.012, 20.449], [9.623, 4.648, 23.668], [2.182, 3.83, 15.761], [10.042, 0.529, 15.427], [4.525, 6.456, 19.574], [2.56, 4.412, 18.553], [0.157, 4.305, 21.946], [3.116, 6.515, 24.038], [8.044, 4.463, 22.484], [5.704, 1.492, 20.022], [0.619, 2.974, 23.947], [8.489, 6.34, 24.129], [6.776, 9.919, 22.428], [4.199, 0.104, 19.639], [0.299, 8.396, 22.059], [5.404, 4.99, 22.019], [2.644, 6.515, 18.562], [5.584, 1.259, 22.192], [7.89, 9.864, 18.871], [4.259, 8.197, 23.549], [1.949, 2.97, 22.422], [5.785, 10.274, 16.6], [2.772, 8.224, 22.135], [1.66, 9.921, 22.504], [0.631, 4.343, 13.89], [4.311, 1.011, 23.802], [10.319, 1.177, 20.023], [6.791, 3.12, 20.448], [9.681, 7.99, 23.706], [0.429, 6.4, 24.01], [5.452, 8.178, 21.822], [2.849, 4.762, 22.194], [7.536, 3.447, 16.251], [5.836, 1.701, 24.809], [5.699, 4.818, 19.929], [6.187, 8.842, 18.198], [8.706, 2.92, 24.51], [6.985, 6.289, 22.611], [8.965, 4.628, 20.515], [8.095, 0.83, 23.08], [6.553, 0.946, 18.299], [4.378, 4.898, 23.703], [10.349, 7.474, 20.108], [1.59, 6.462, 20.419], [5.293, 8.594, 15.538], [9.514, 2.898, 19.734], [3.535, 2.975, 23.872], [1.28, 10.188, 20.15], [9.657, 5.723, 19.0], [1.772, 2.708, 20.289], [5.607, 6.727, 23.985], [2.789, 1.106, 22.28], [1.742, 6.425, 22.44], [8.546, 1.989, 15.366], [3.085, 8.405, 19.236], [6.067, 4.254, 24.489], [4.22, 3.001, 19.698], [9.627, 6.787, 17.218], [8.881, 8.145, 18.843], [4.99, 8.504, 19.799], [6.896, 2.768, 23.57], [2.53, 1.878, 18.132], [4.072, 4.349, 15.061], [3.596, 7.112, 16.866], [4.642, 1.544, 14.141], [7.461, 0.385, 15.851], [0.756, 4.211, 15.447], [9.557, 0.307, 17.932], [3.702, 9.626, 16.926], [0.302, 5.552, 16.06], [2.744, 3.026, 19.138], [3.789, 8.339, 15.912], [1.222, 10.208, 17.004], [4.78, 1.314, 15.654], [5.882, 0.937, 13.4], [4.337, 2.945, 13.791], [5.676, 5.052, 15.673], [10.25, 10.136, 16.629], [7.91, 5.903, 16.62], [2.037, 1.955, 16.214], [2.839, 8.35, 14.796], [6.81, 4.786, 16.587], [6.322, 4.625, 18.057], [0.872, 7.41, 18.166], [8.065, 2.267, 13.487]]}, "structure_after_r2SCAN": {"cell_angstrom": [10.5, 10.5, 30.0], "elements": "Si Si O O Si O Si O Si Si O O O O O O Si O O Si O O Si O O O O O Si O O O O Si O O Si Si O O Si O Si Si O O Si Si O O O O O O Si O O O O O O O Si O O Si O Si Si O O Si O O O O O O Hf O Hf O O O Hf O O O O O O O Hf O O Hf O O O Hf O Hf Hf Hf Hf O Hf O Hf Hf O Hf O O O O O Hf O O Hf Hf O O Hf Hf O O O O O O O O O Hf Hf O O O Hf O Hf Hf O Li O P O P O O O P P O O O O O P O Li O P O O O", "tags": "010100001110000111011110010011111110011000011100010101100011100111101110222111122111211111221222111121221221211221212112212121111211122211211112111111111111111111111111", "positions_angstrom": [[4.026, 0.804, 6.16], [9.053, 4.226, 10.803], [7.85, 9.579, 5.314], [7.744, 6.709, 9.804], [6.425, 9.243, 6.072], [7.815, 1.216, 8.528], [9.622, 6.257, 5.989], [5.628, 2.714, 8.807], [4.891, 7.679, 11.077], [2.926, 2.335, 10.768], [1.486, 5.273, 11.702], [0.784, 2.546, 5.469], [5.471, 4.987, 5.52], [0.204, 5.222, 5.289], [9.85, 6.064, 7.608], [5.352, 7.716, 9.496], [7.024, 2.221, 9.55], [1.906, 9.77, 9.398], [6.724, 6.075, 7.581], [6.335, 6.483, 9.067], [10.116, 4.777, 9.741], [3.674, 3.668, 10.27], [0.953, 3.902, 12.336], [9.876, 7.841, 5.642], [8.093, 5.905, 5.48], [4.633, 9.155, 11.7], [2.8, 4.302, 5.408], [1.184, 4.244, 7.482], [7.708, 6.722, 11.428], [6.805, 1.605, 11.049], [1.75, 6.042, 9.167], [2.081, 1.867, 9.458], [9.925, 8.466, 16.462], [4.719, 4.018, 9.096], [5.609, 5.189, 9.713], [3.598, 0.368, 7.693], [8.024, 10.09, 8.437], [2.002, 6.442, 10.727], [6.166, 7.023, 11.884], [4.524, 2.376, 6.004], [1.084, 0.961, 5.772], [5.212, 10.276, 5.687], [9.383, 9.387, 5.884], [8.793, 9.378, 11.315], [10.021, 3.378, 11.79], [3.898, 1.116, 11.198], [1.238, 4.073, 5.87], [2.177, 0.593, 8.482], [4.113, 4.438, 7.661], [3.664, 0.354, 13.709], [6.049, 7.687, 5.673], [3.528, 6.806, 11.117], [2.629, 0.649, 5.291], [8.009, 9.475, 9.909], [7.294, 1.167, 12.53], [6.734, 9.429, 7.674], [9.28, 9.691, 7.489], [1.032, 0.646, 7.36], [7.992, 3.466, 9.869], [1.994, 2.708, 12.027], [1.072, 7.741, 10.93], [10.432, 10.447, 5.191], [4.257, 4.004, 6.103], [8.095, 10.288, 12.419], [8.311, 5.273, 11.809], [1.218, 9.327, 10.796], [10.256, 9.953, 10.996], [0.467, 5.274, 8.502], [3.618, 10.324, 12.155], [8.727, 7.878, 11.903], [2.097, 9.869, 12.02], [6.55, 6.152, 5.987], [5.912, 9.336, 24.011], [8.378, 7.917, 22.668], [3.363, 9.46, 24.124], [9.129, -0.255, 20.508], [10.551, 2.8, 15.784], [0.621, 0.822, 22.074], [2.843, 9.812, 18.541], [0.386, 9.488, 24.167], [10.214, 0.914, 23.814], [7.56, 5.547, 20.509], [9.852, 6.054, 21.598], [6.782, 9.62, 20.457], [9.981, 4.251, 23.681], [2.395, 3.614, 15.752], [10.246, 0.254, 15.449], [4.843, 6.091, 19.588], [2.868, 4.051, 18.59], [0.53, 3.928, 21.966], [3.474, 6.118, 24.052], [8.402, 4.065, 22.497], [6.008, 1.109, 20.036], [0.978, 2.576, 23.961], [8.847, 5.943, 24.142], [7.134, 9.522, 22.441], [4.496, -0.263, 19.609], [0.663, 8.013, 22.081], [5.759, 4.587, 22.035], [2.96, 6.162, 18.564], [5.942, 0.861, 22.205], [8.191, 9.526, 18.894], [4.617, 7.8, 23.562], [2.307, 2.572, 22.435], [6.045, 9.967, 16.592], [3.13, 7.827, 22.148], [2.019, 9.523, 22.518], [0.793, 4.234, 13.909], [4.669, 0.614, 23.815], [10.638, 0.825, 20.036], [7.096, 2.739, 20.425], [10.039, 7.592, 23.719], [0.787, 6.003, 24.023], [5.79, 7.798, 21.833], [3.208, 4.365, 22.207], [7.812, 3.183, 16.253], [6.195, 1.304, 24.823], [6.026, 4.449, 19.943], [6.495, 8.496, 18.192], [9.065, 2.523, 24.523], [7.343, 5.892, 22.624], [9.341, 4.281, 20.531], [8.453, 0.433, 23.093], [6.84, 0.576, 18.302], [4.737, 4.501, 23.716], [10.712, 7.148, 20.145], [1.935, 6.102, 20.43], [5.606, 8.26, 15.545], [9.881, 2.561, 19.736], [3.894, 2.578, 23.885], [1.539, 9.765, 20.106], [9.997, 5.41, 19.035], [2.116, 2.316, 20.313], [5.966, 6.33, 23.998], [3.147, 0.709, 22.293], [2.101, 6.027, 22.454], [8.764, 1.742, 15.303], [3.412, 8.038, 19.229], [6.426, 3.856, 24.503], [4.539, 2.625, 19.697], [9.894, 6.513, 17.28], [9.203, 7.825, 18.932], [5.318, 8.135, 19.793], [7.255, 2.37, 23.583], [2.828, 1.529, 18.129], [4.29, 4.233, 15.111], [3.898, 6.746, 16.846], [4.771, 1.351, 14.222], [7.65, 0.161, 15.777], [0.969, 3.98, 15.437], [9.813, 0.029, 17.955], [3.959, 9.25, 16.893], [0.509, 5.275, 16.121], [3.065, 2.658, 19.15], [4.104, 7.969, 15.883], [1.47, 9.939, 16.995], [4.958, 0.998, 15.704], [5.976, 0.79, 13.405], [4.483, 2.768, 13.953], [5.98, 4.82, 15.662], [10.492, 9.873, 16.649], [8.181, 5.628, 16.691], [2.208, 1.746, 16.248], [3.185, 7.956, 14.743], [7.085, 4.519, 16.598], [6.571, 4.307, 18.049], [1.19, 7.106, 18.194], [8.183, 2.125, 13.473]]}, "run_times": ["melt and quench of 2 cells with the learned potential PET-MAD, 64 runs (168 atoms): 2,181 to 4,657 s each on 4 vCPUs (AMD EPYC, Intel Xeon).", "r²SCAN relaxation, 128 runs (168 atoms): 106 to 568 s each on 16 vCPUs (AMD EPYC, Intel Xeon).", "HSE06 single point, 4 runs (168 atoms): 390 to 736 s each on 16 vCPUs (AMD EPYC, Intel Xeon)."]}